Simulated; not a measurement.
{"material": "A free film of monoclinic (P2₁/c) ZrO2 with (110) faces, 8 layers of cations thick, at its crystal's own lattice, with 5 × (H2O taken up) on each face of the cell", "series": ["A free film of monoclinic (P2₁/c) ZrO2 with (110) faces, 8 layers of cations thick, at its crystal's own lattice, with both faces ended alike. What changes is the ending.", "A free film of a compound in the phase monoclinic (P2₁/c) with (110) faces, 8 layers of cations thick, at its crystal's own lattice, with 5 × (H2O taken up) on each face of the cell. What changes is the compound.", "A free film of ZrO2 with faces that come from the fluorite cube's {110}, 8 layers of cations thick, at its crystal's own lattice, with 5 × (H2O taken up) on each face of the cell. What changes is the phase and its face.", "A free film of monoclinic (P2₁/c) ZrO2 with (110) faces, 8 layers of cations thick, at its crystal's own lattice, with n × (H2O taken up) on each face of the cell. What changes is the number n."], "method": "Plane-wave PAW DFT in VASP 6.6.1, with static nuclei and a 600 eV cutoff, on a neutral periodic film of Zr16O42H20 with 14 Å of vacuum and a dipole correction. It was cut from the crystal's r²SCAN+rVV10 structure (indexed on a cell of 5.130, 5.234 and 5.291 Å at 90.0°, 99.1° and 90.0°), with a face of 5.291 × 7.328 Å at 96.4°. Energies are on a 2×1 k-mesh that is shifted off Γ. Levels are on a 2×2 one with Γ, which can miss a band's edge, and so are HSE06's energies, as differences from r²SCAN+rVV10's. One-shot HSE06 is HSE06's energy and levels on r²SCAN+rVV10's orbitals, without self-consistency. There is no vibrational energy, substrate or electrode. The learned potential PET-MAD, with an electrostatic term of ours, relaxed 1030 arrangements of a face on 1 cut of the crystal, with the inside held, and then 48 whole films. It also relaxed 3 starts made from the forms that like films take at another thickness or strain, in a smaller cell or in a like compound. With steps from PET-MAD, r²SCAN+rVV10 relaxed 4 structures, and this is the lowest that keeps the phase. The others ended +0.01, +0.03 and +0.08 eV from it. No larger cell was searched, and no other phase unless this film or a like one fell into it. Every atom was free, with no symmetry. The other functionals' values are single points on that structure and on its crystal's. By our own marks, a film keeps its phase if at most a twentieth of its middle layers' bonds break, as few are new, and as vectors they lie within 0.42 Å of the crystal's on average. A bond that moves by over 1.2 Å counts as broken.", "known_errors": ["r²SCAN+rVV10's adsorption energies of water, with no vibrations, against 10 heats measured on oxides' powders: 39% off on average (our mark is 25%), and 10 are too large in size; the changes between them are 59% off (mark 50%), and 26 of 33 go the right way. This missed our marks.", "r²SCAN+rVV10's adsorption energies of water and ammonia, with no vibrations, against 6 from thermal desorption off single faces of TiO2 and MgO: 24% off on average (our mark is 25%), and 5 are too large in size; the changes between them are 40% off (mark 50%), and 6 of 6 go the right way. This met our marks.", "r²SCAN+rVV10's surface energies with water, against 7 measured on powders: 62% off on average (our mark is 25%), and 0 are too large in size; the changes between them are 92% off (mark 50%), and 13 of 17 go the right way. This missed our marks.", "The crystals' ionisation energies in HSE06, one-shot or self-consistent, against 9 from photoemission on oxides and GaN: 7% off on average (our mark is 10%), and 3 are too large in size; the changes between them are 71% off (mark 50%), and 24 of 27 go the right way. This missed our marks.", "A search with twice the effort, from another seed, found a lower form, by over 0.02 J/m², in 3 of 34 films with an ending or moved ions that keep their phase. The largest gain was 0.09 J/m², or 8% of their mean surface energy.", "The records give the forms so found, but a film with no such start may have missed as much.", "With hydrogen on the faces, the levels depend on which of several nearly tied arrangements is lowest. In 33 of our first 94 watered films with several forms, those within 0.1 eV of each other differed by over 0.5 eV in the vacuum's step, and by up to 1.9 eV, or 30% of an ionisation energy.", "In PBEsol, Quantum ESPRESSO's energies for each area differ from VASP's by 1.1% on average, in 82 of our bare films.", "On average over the 319 of our bare ZrO2 films that had both, one-shot HSE06 differs from self-consistent HSE06 by 0.2% in the energy for each area, +0.05 eV (+0.6%) in the ionisation energy and +0.12 eV (+2.4%) in the gap."], "doubts": ["Some of these results are doubtful; see the notes after them."], "thickness_at_the_crystal's_density_nm": 1.46, "r²SCAN+rVV10_phase": "Of the 78 bonds that its middle has as cut, it has broken 0, and it has made 0 new. As vectors they lie 0.04 Å from the crystal's. The coordination there is 6.7. So it keeps its phase.", "energies": {"about": "The film's energy over that of its crystal and the gases, for the area of its two faces, so it's their mean. The cell takes up 10 H2O, as free molecules at 0 K.", "surface_energy_J_per_m2": {"r²SCAN+rVV10": -0.892, "r²SCAN": -0.841, "PBEsol": -0.942, "LDA": -1.476, "one-shot HSE06": -0.634}, "the_compound's_usual_phase": "monoclinic (P2₁/c)", "the_film's_energy_over_that_phase's_crystal_and_the_gases_meV_per_cation": {"r²SCAN+rVV10": -268.2, "r²SCAN": -252.8, "PBEsol": -283.1, "LDA": -443.7, "one-shot HSE06": -190.6}, "coverage": "12.97 × (H2O taken up) per nm²", "energy_of_the_change_from_the_bare_film_eV": {"for": "each (H2O taken up)", "r²SCAN+rVV10": -1.253, "r²SCAN": -1.122, "PBEsol": -1.113, "LDA": -1.462, "one-shot HSE06": -0.965, "methods_agree_on_the_sign": "yes"}}, "r²SCAN+rVV10_stress": {"about": "The film's stress beyond its crystal's, as the mean of its two faces. It's positive where a face would shrink, and x is along the cell's first axis.", "surface_stress_N_per_m": {"xx": 0.38, "yy": 0.24, "xy": 0.55}}, "levels_eV": {"the_top's_vacuum_over_the_bottom's": {"r²SCAN+rVV10": 0.0, "r²SCAN": 0.0, "PBEsol": 0.0, "LDA": 0.0}, "about_the_edges": "Against the vacuum beside each face. The film's own edges are its last filled and first empty levels, wherever in the film they lie. The crystal's edges are those of the bulk, placed by the mean potential at the middle layers' cations, so they leave out surface states and confinement.", "the_film's_own_edges": {"r²SCAN+rVV10": {"top": {"ionisation_energy": 6.79, "electron_affinity": 2.46}, "bottom": {"ionisation_energy": 6.79, "electron_affinity": 2.46}, "gap": 4.34}, "one-shot HSE06": {"top": {"ionisation_energy": 7.53, "electron_affinity": 2.01}, "bottom": {"ionisation_energy": 7.53, "electron_affinity": 2.02}, "gap": 5.52}}, "the_crystal's_edges": {"r²SCAN+rVV10": {"top": {"ionisation_energy": 6.76, "electron_affinity": 2.61}, "bottom": {"ionisation_energy": 6.76, "electron_affinity": 2.62}, "gap": 4.15}, "one-shot HSE06": {"top": {"ionisation_energy": 7.49, "electron_affinity": 2.18}, "bottom": {"ionisation_energy": 7.49, "electron_affinity": 2.18}, "gap": 5.31}}, "change_in_the_crystal's_ionisation_energy_from_the_bare_film_as_the_faces'_mean": {"r²SCAN+rVV10": 0.68, "one-shot HSE06": 0.68, "methods_agree_on_the_sign": "yes"}}, "r²SCAN+rVV10_structure": {"about": "Coordinations are Hoppe's effective ones, with their weighted bond lengths. An anion's charge is Bader's, with its hydrogens'. A face's anions are those down to 1.2 Å under its outer layer of cations.", "space_group_within_0.05_A": "P-1", "its_cut_leaves_two_like_faces": true, "the_crystal": {"coordination": 6.7, "bond_A": 2.143, "bader_charge_e": 2.67, "anions": ["4 O on 3 cations at 2.10 Å, -1.31 e", "4 O on 4 cations at 2.21 Å, -1.36 e"]}, "layers_of_cations_from_the_top": {"coordination": [6.6, 6.8, 6.7, 6.7, 6.7, 6.7, 6.8, 6.6], "bond_A": [2.138, 2.143, 2.145, 2.145, 2.145, 2.145, 2.143, 2.138], "bader_charge_e": [2.69, 2.68, 2.68, 2.68, 2.68, 2.68, 2.68, 2.69]}, "spacings_between_them_A": [1.563, 2.082, 1.548, 2.101, 1.549, 2.082, 1.563], "their_changes_from_the_crystal's_percent": [2.8, -1.8, 1.9, -0.9, 1.9, -1.8, 2.9], "each_face's_anions_and_any_foreign_ones_inside": {"top": ["3 O on 3 cations at 2.09 Å, -1.30 e", "2 OH on 1 cation at 2.13 Å, -0.70 e", "1 OH on 2 cations at 2.18 Å, -0.70 e", "1 OH on 3 cations at 2.28 Å, -0.71 e", "2 OH2 on 0 cations, +0.00 e", "1 OH2 on 1 cation at 2.23 Å, -0.02 e"], "bottom": ["3 O on 3 cations at 2.09 Å, -1.30 e", "2 OH on 1 cation at 2.13 Å, -0.70 e", "1 OH on 2 cations at 2.18 Å, -0.70 e", "1 OH on 3 cations at 2.28 Å, -0.71 e", "2 OH2 on 0 cations, +0.00 e", "1 OH2 on 1 cation at 2.23 Å, -0.02 e"]}, "cell_A": [[5.291, 0.0, 0.0], [-0.814, 7.283, 0.0], [0.0, 0.0, 35.2]], "fractional_positions": {"H": "0.1839 0.5559 0.8013; 0.4482 0.6001 0.7822; 0.1917 0.7636 0.7532; 0.8723 0.1462 0.7480; 0.7583 0.4301 0.7456; 0.8289 0.6437 0.7443; 0.2448 0.0384 0.7314; 0.4968 0.1877 0.7276; 0.4981 0.5281 0.7126; 0.6306 0.9625 0.7043; 0.4110 0.8349 0.2960; 0.5432 0.2692 0.2877; 0.5447 0.6095 0.2728; 0.7965 0.7590 0.2689; 0.2117 0.1531 0.2560; 0.2828 0.3667 0.2548; 0.1691 0.6508 0.2523; 0.8485 0.0336 0.2471; 0.5910 0.1962 0.2180; 0.8548 0.2393 0.1987", "O": "0.3015 0.6555 0.7921; 0.6983 0.5477 0.7530; 0.1183 0.8199 0.7309; 0.3049 0.1723 0.7274; 0.8027 0.2083 0.7270; 0.3909 0.5080 0.6897; 0.5622 0.8845 0.6837; 0.9106 0.5242 0.6801; 0.0609 0.0069 0.6630; 0.7353 0.2325 0.6474; 0.2586 0.3387 0.6284; 0.4048 0.7322 0.6245; 0.9028 0.7265 0.6230; 0.4740 0.0301 0.5837; 0.9763 0.0424 0.5821; 0.6280 0.4248 0.5803; 0.1416 0.5243 0.5603; 0.8233 0.7575 0.5432; 0.3375 0.8538 0.5240; 0.9848 0.2410 0.5215; 0.4854 0.2499 0.5201; 0.5551 0.5474 0.4803; 0.0557 0.5565 0.4788; 0.7032 0.9436 0.4764; 0.2174 0.0400 0.4572; 0.8992 0.2730 0.4401; 0.4128 0.3725 0.4201; 0.0645 0.7550 0.4183; 0.5668 0.7673 0.4166; 0.1384 0.0709 0.3773; 0.6365 0.0653 0.3759; 0.7825 0.4587 0.3720; 0.3059 0.5650 0.3530; 0.9807 0.7907 0.3373; 0.1308 0.2734 0.3202; 0.4793 0.9129 0.3167; 0.6504 0.2895 0.3107; 0.2387 0.5889 0.2734; 0.7366 0.6250 0.2730; 0.9227 0.9780 0.2694; 0.3426 0.2491 0.2474; 0.7369 0.1402 0.2080", "Zr": "0.0758 0.2786 0.6806; 0.1667 0.7546 0.6745; 0.6278 0.4924 0.6370; 0.7118 0.9662 0.6293; 0.1715 0.7949 0.5765; 0.2574 0.2717 0.5716; 0.7050 0.0119 0.5326; 0.7898 0.4856 0.5275; 0.2506 0.3119 0.4730; 0.3354 0.7855 0.4677; 0.7831 0.5256 0.4288; 0.8695 0.0025 0.4239; 0.3293 0.8313 0.3710; 0.4133 0.3051 0.3634; 0.8747 0.0431 0.3258; 0.9658 0.5190 0.3197"}}, "notes_on_the_results": {"doubts": ["Some of its molecules are on no cation, and can turn at little cost, so its levels and the vacuum's step are those of just one of many nearly tied arrangements."]}, "run_times": ["a crystal's r²SCAN+rVV10 relaxation in VASP, with steps from PET-MAD (12 atoms): 274 s on 16 vCPUs (AMD EPYC).", "a search of the faces with the learned potential PET-MAD, 5 runs (48 to 78 atoms): 105 to 995 s each on 16 vCPUs (AMD EPYC, Intel Xeon).", "a film's r²SCAN+rVV10 relaxation in VASP, with steps from PET-MAD, 6 runs (48 to 78 atoms): 593 to 2,180 s each on 16 vCPUs (AMD EPYC).", "relaxations with the learned potential PET-MAD, 3 runs (48 to 78 atoms): 30 to 86 s each on 8 vCPUs (AMD EPYC).", "a film's single points in VASP, in r²SCAN+rVV10, r²SCAN, PBEsol and the LDA, with Bader's charges by critic2, 2 runs (48 to 78 atoms): 1,415 to 1,426 s each on 16 vCPUs (AMD EPYC).", "a film's one-shot HSE06 single point in VASP, after one in r²SCAN+rVV10, 2 runs (48 to 78 atoms): 578 to 1,436 s each on 16 vCPUs (AMD EPYC, Intel Xeon).", "a crystal's single points in VASP, in r²SCAN+rVV10, r²SCAN, PBEsol and the LDA, with Bader's charges by critic2 (12 atoms): 163 s on 8 vCPUs (Intel Xeon).", "a crystal's one-shot HSE06 single point in VASP, after one in r²SCAN+rVV10, 2 runs (12 atoms): 160 to 197 s each on 8 vCPUs (AMD EPYC, Intel Xeon).", "a crystal's single points in VASP, in r²SCAN+rVV10, r²SCAN, PBEsol and the LDA, with Bader's charges by critic2 (12 atoms): 179 s on 16 vCPUs (AMD EPYC).", "a film's HSE06 single point in VASP, after one in r²SCAN+rVV10 (48 atoms): 4,874 s on 32 vCPUs (AMD EPYC).", "a crystal's HSE06 single point in VASP, after one in r²SCAN+rVV10 (12 atoms): 1,028 s on 32 vCPUs (AMD EPYC).", "a molecule's r²SCAN+rVV10 relaxation in VASP, and its single points in the other functionals (3 atoms): 457 s on 16 vCPUs (AMD EPYC)."]}